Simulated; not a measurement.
{"formula": "Sr4CaSi3", "space_group": "I4/mcm", "property": "optical response and colour of a metal", "method": {"name": "r²SCAN", "program": "dft", "known_error": "In our tests on 21 metals, its reflectance near 633 nm missed the measured one by 4 percentage points in the median, but by 19 to 28 in copper, TiN and AuAl₂, and in an earlier test by 38 in VN."}, "notes": ["The spectrum is that of independent particles, without local fields or spin–orbit coupling. The free electrons' damping isn't calculated, but taken as 0.1 eV. The transitions between bands are smeared by 0.1 eV, and their lifetimes, which would smooth peaks and dips, are left out.", "A reflectance is a flat surface's at normal incidence, and the colour is that of its mirror reflection in daylight. They and ε are means over polarisations. The film is free-standing and has that mean ε, and the sunlight is AM1.5G. The sphere is far smaller than the wavelength, and a value for a range is a mean over photon energy."], "caution": "Some of these results are doubtful; see the notes after them.", "values": {"unscreened_plasma_energy_of_free_electrons_eV": null, "polarisation_of_plasmon_and_onset": "none, as they are those of the mean ε", "lowest_plasmon_eV": null, "interband_onset_eV": null, "reflectance_percent": {"450 nm": 46, "550 nm": 48, "633 nm": 40, "650 nm": 39}, "permittivity_at_633_nm": {"ε1": 15, "ε2": 11}, "interband_ε2": {"0.5 eV": 3.1, "0.75 eV": 6.9, "1 eV": 7.7, "1.25 eV": 7.6, "1.5 eV": 10, "2 eV": 13, "3 eV": 11, "5 eV": 5.3}, "colour_CIELAB": {"L*": 74, "a*": -7, "b*": 1, "C*": 7}, "sunlight_absorbed_by_an_opaque_piece_percent": 58, "daylight_through_a_10_nm_film_percent": 24, "width_of_hyperbolic_range_eV": 0.0, "absorption_of_a_small_sphere_in_water_um2_per_um3": {"400 to 700 nm": 14, "700 to 1350 nm": 3.7}, "mean_interband_ε2_from_800_to_2500_nm": 7.3}, "structure": {"cell": {"a": 7.945, "c": 15.907}, "sites": [["Sr", "16l", 0.1821, 0.6821, 0.1384], ["Ca", "4c", 0, 0, 0], ["Si", "4a", 0, 0, 0.25], ["Si", "8h", 0.3899, 0.8899, 0]], "relaxed_in": "r²SCAN", "starting_structure": "a calculated one from the Materials Project"}, "ground_state": {"method": "r²SCAN", "program": "dft", "energy_above_hull_meV_per_atom": 10, "magnetic_order": "none"}, "notes_on_the_results": {"notes": ["In this method it is a semimetal, whose few free carriers depend on how the Fermi level is smeared. Their plasma energy comes out about 0.6 eV (0.7 across c and 0.5 along c), which is too rough to count as a value, and the plasmon gets none either.", "Up to 8 eV, the mean ε₂ of the transitions between bands has a local peak of 21 at 2.3 eV. It is already over 1 at 0.3 eV, the lowest energy that is looked at, so no onset is given.", "At 633 nm, by axis, ε is 12 + 9.1i across c and 21 + 15i along c. Depending on the polarisation, it reflects 37% across c and 47% along c, a contrast of 10 points.", "The absorption of a small sphere of it in water has no strong, clear peak between 0.5 and 5 eV, but rises to 76 μm² per μm³ by 5 eV. The sphere's plasmon needs ε₁ near −3.5 and a small ε₂.", "From 2.40 eV to 3.16 eV, ε₁ is negative for one polarisation and positive for another, and that is the widest of several such stretches. But to count as hyperbolic it has to be larger in size than ε₂ in both, and no such range is 0.05 eV wide. Within that stretch it comes nearest at 2.80 eV, where ε is 1.6 + 11i across c and −2.5 + 15i along c.", "The remaining notes are on the crystal's structure and ground state.", "The ground state's bands, in r²SCAN, touch or overlap only slightly, and that functional can close a real gap."]}, "run_times": {"this_property": ["r²SCAN single point with independent-particle optics (16 atoms, 147 k-points, 248 bands, k·p interpolation between the k-points): 3.5 min on 4 vCPUs (AMD EPYC)."]}}